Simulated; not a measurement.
{"formula": "K5CoPoO2", "space_group": "P4/mmm", "property": "magnetocrystalline anisotropy and orbital moments", "method": {"name": "r²SCAN with spin–orbit coupling, in the projected form, by second variation", "program": "dft", "known_error": "Our tests hardly cover such a crystal, and so don't give its error. r²SCAN has no unique form for spins that can tilt. On 60 random magnets with small cells, in the DFT code but with older PAW data and coarser k-meshes, the spin–orbit part in its multicollinear form, which we trust less, differed from the projected form's by a median of 21%, and had the other sign for 6. In the projected form, second variation came within 10% of self-consistent runs for 56 of the 58 of those that had both."}, "notes": ["These values belong to the calculated collinear order, which may well not be the real one, and another order would have others.", "In the calculated order, spins are opposed in all of the Co–Co pairs at 5.40 Å and in none at 7.64 Å. The real crystal's pattern can be another.", "With so heavy an element, second variation can be a third off a self-consistent result.", "None of the insulators with first-row d³ or high-spin d⁵ ions that we set against measurement had a measured anisotropy over 0.3 meV per magnetic atom. Where the calculated one was larger, PBE and r²SCAN have differed by as much as a factor of two or three.", "The anisotropy is for 0 K, and includes the dipolar energy. We haven't tested the orbital moments against measurements.", "The remaining notes are on the crystal's structure and ground state.", "Nearly all the compounds of Po from which the hull is built are copies of like elements' compounds, so a missing competing phase is likelier than usual.", "Without a U, the gap in r²SCAN+rVV10 of a compound with moments on an open d shell can be several times too narrow.", "r²SCAN+rVV10 can choose the wrong magnetic order, or give one to a crystal that really has none."], "caution": "Some of these results are doubtful; see the notes after them.", "values": {"anisotropy_constant_MJ_per_m3": -0.47, "anisotropy_energy_meV_per_magnetic_atom": -0.76, "easy_plane_at_right_angles_to": "c", "direction_is_clear_of_the_known_error": null, "orbital_moments_μB": {"spins along c": {"Co": 0.014, "O": -0.001}, "spins along a": {"Co": 0.069, "O": 0.002}}}, "structure": {"cell": {"a": 5.404, "c": 8.866}, "sites": [["K", "1a", 0, 0, 0], ["K", "4i", 0, 0.5, 0.2773], ["Co", "1b", 0, 0, 0.5], ["Po", "1c", 0.5, 0.5, 0], ["O", "2g", 0, 0, 0.3043]], "relaxed_in": "r²SCAN+rVV10", "starting_structure": "a guess, made by putting other elements into another crystal's structure, with its cell estimated from like compounds, by learned potentials and a fit to DFT's volumes"}, "ground_state": {"method": "r²SCAN+rVV10", "program": "dft", "energy_above_hull_meV_per_atom": 0, "magnetic_order": "antiferromagnetic"}, "notes_on_the_results": {"notes": ["These values may be far off, even in sign, since it is an insulator whose Co has 4 of one spin's d orbitals, and 2 of the other's, over 80% full.", "Spin–orbit coupling is added to the collinear state by second variation. In r²SCAN the spin moments within atomic spheres are Co ±1.67, O ±0.16 μB. Without spin–orbit coupling, and on a rough k-mesh, the gap is about 0.8 eV.", "The spins come out lying in the plane at right angles to c. Along c they cost 0.76 meV per magnetic atom more, so K = −0.47 MJ/m³.", "In meV per magnetic atom, the energy along a less that along c is made of −0.79 from spin–orbit coupling in second variation and +0.02 from the dipolar fields between the atoms (without a sample's shape). Half the change in each element's spin–orbit energy is K +0.00, Co −0.73, Po −0.02, O −0.06. That splits what two elements cause together equally between them, and would add up to the first part if second order were exact.", "Orbital moments are means over a site's atoms, projected on orthogonalised (Löwdin) atomic orbitals, in second variation, and positive where parallel to the atom's spin.", "The dipolar part is summed over the spin density of the run without spin–orbit coupling. It leaves out each atom's field on itself, taking an atom to be all the points that lie nearest to it.", "In its projected form, r²SCAN sees the spin density only along the direction that is being tested, so a tilt of the spins away from that direction has no exchange field.", "By the DFT code's own check, the state without spin–orbit coupling may be unstable. No lower one was sought, and it could have another anisotropy.", "The finest k-mesh has 256 points, with a smearing of 0.05 eV. The directions are compared by their free energies at that smearing. The PAW data and the cutoff, of 594 eV, are the defaults of the DFT code."]}, "run_times": {"this_property": ["r²SCAN single point (18 atoms, 32 k-points, spin-polarised): 23 s on 8 vCPUs (Intel Xeon).", "NumPy and SciPy, dipolar sum over the spin density: 16 s on 8 vCPUs (Intel Xeon).", "r²SCAN single point with force-theorem magnetic anisotropy, continued from the converged state, 2 runs (18 atoms, 32 k-points, spin-polarised): 86 s and 3.5 min (256-point k-mesh for the non-self-consistent bands) on 8 vCPUs (Intel Xeon).", "Together these used 44 vCPU-minutes."]}}